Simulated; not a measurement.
{"what": "The least recoil energy that knocks SiCl off a surface, as in sputtering and in the ion step of plasma atomic layer etching", "surface": "Si₀.₅Ge₀.₅(100)-(2×1), with one H on each dimer atom, then modified (added HCl: 1 in the cell, or 0.8 per nm²)", "kick": "It's given to the group SiCl, led by its Si, along the outward normal. All its atoms get the same velocity, whereas a real collision usually hits one. Of a recoil of the Si alone, only 44% would be the motion of the group as a whole, so its threshold could be quite different.", "series": "Other records change the material, its ending, the modifier, its coverage, the kicked atoms or the angle.", "method": "Born–Oppenheimer molecular dynamics in plane-wave PAW DFT, with r²SCAN in VASP, a cutoff of 400 eV and no dipole correction. It has a shifted 2×2 mesh, Gaussian smearing of 0.08 eV, whose free energy it follows, and the PAW files Cl, Ge, H and Si.", "search": "The kicked atoms are given one common velocity, and the rest start still, at 0 K. Velocity Verlet moves them on VASP's forces, with no thermostat and a time step that keeps each move under about 0.1 Å. As bonds stretch, the electrons are solved again from spin-polarised starts, and a lower state is taken. A trial near the threshold then goes back to about where that state became the lower. The energy that it still gains is added to the outward motion of the kicked atoms and their ligands. A trial ends once the leading atom has turned back, or has come clear, with whatever it carries, by 2.5 Å more than the covalent radii's sum and at least 4 Å, or by 0.8 Å less once it's over the whole slab and pulled by under 0.2 eV/Å. One that does neither in 1.6 ps or 700 steps, or that nears the slab's next image, counts as not leaving. One that is clear counts as leaving if it has energy to spare. That is its kinetic energy along the normal, less the binding that remains and the numerical drift of the total energy, of which a hot molecule, or one with atoms that weren't kicked, is charged only its rise's share. The binding comes from the slab and the fragment calculated apart, each neutral and as it stands. Kicks are tried until one that takes it off and one that doesn't lie within 6%. That assumes that a stronger kick never does less, which can fail where the atom runs into others or can take them with it. Where that seemed likely, a weaker kick was tried too.", "limits": "This is one site and one direction, and counts only the first flight. What leaves is taken to be neutral, and the electrons stay in their lowest state that was found. Their total spin is free to change, which a real flight may be too quick for, and would then cost more. There are no vibrations, which would spread the threshold, and no spin–orbit coupling, which would lower it for a heavy open-shell atom. It isn't the ion energy at which sputtering begins, since an ion passes on only part of its energy, and that has to be turned outwards.", "check_against_measurements": "Three thresholds in r²SCAN were checked against electron-beam damage. A threshold's largest part is the energy to free an atom, which was checked by 24 elements' cohesive energies, without zero-point or spin–orbit terms. In r²SCAN those are a mean of 0.36 eV (6%) off, and the differences between elements 0.51 eV (25%), of which 94% have the right sign. The three thresholds meet the marks that were set beforehand, and those differences miss theirs, of 20%. Neither check has a surface of this sort, so it's unchecked.", "slab": "ClGe₂₈H₂₅Si₂₈, over 122 Å². The slab was cut from the bulk crystal, with 7 atomic layers and an H-capped back. The lowest 2 layers and their H are held. Of the surface before its modification: The alloy is one random arrangement, with each layer half Ge and every dimer Si–Ge, whereas Ge gathers at a real face. The modified layer is the lowest, in r²SCAN+rVV10 in our DFT code, of those that learned potentials proposed after 4,353 trial structures. A plasma leaves a layer that is less ordered, and often thicker. Its lattice is r²SCAN+rVV10's, from our DFT code. Its free atoms were relaxed in r²SCAN in VASP, to a largest force of 0.03 eV/Å.", "threshold_in_r²SCAN": {"eV": 8.53, "between_eV": [8.306, 8.763], "found": "as the middle of those two kicks, to within 2.7%", "the_Si_leaves_just_above_it_as": "SiCl", "ratio_to_the_frozen_removal_energy": 1.41, "note": "After a kick of 8.306 eV, SiCl turns back, with any bonds to the slab stretched far or broken. It then still has 0.9 eV of sideways motion, and wasn't followed further, so it might bounce off, and a kick under this threshold remove it in the end."}, "the_kicked_atoms": {"about": "In r²SCAN, before the kick. Bonds are judged by distance, up to 1.25 times the covalent radii's sum, but none is counted between a compound's cations, and only one for an H on a non-metal. Bader's charges scatter by about 0.1 e between like atoms, and divide a bond between the host's own atoms unreliably.", "kicked_mass_Da": 63.5, "depth_of_the_Si_under_the_highest_atom_Å": 1.93, "bonds_to_the_rest_Å": {"Si–Si": [2.35], "Si–Ge": [2.4, 2.46]}, "bonds_within_the_group_Å": {"Si–Cl": [2.08]}, "Bader_charges_e": {"the_kicked_Si": 0.8, "the_whole_group": 0.04, "mean_of_the_atoms_that_hold_it": {"Ge": 0.01, "Si": 0.19}}, "the_slab's_gap_on_these_k_points_eV": 1.75}, "frozen_removal_energy": {"about": "The energy to take the kicked atoms far away with every atom frozen, theirs and the slab's, as single points on the r²SCAN structure. The slab and the free atoms are each neutral, and each the lowest that a few starting spins led to. The other methods start from r²SCAN's electronic states, and only rVV10 has long-range dispersion. Nothing relaxes, so it's more than a desorption energy.", "eV": {"r²SCAN": 6.04, "r²SCAN+rVV10": 6.27, "PBEsol": 6.01, "RPBE": 5.18, "HSE06": 6.11}, "the_methods": "agree that it costs energy", "spread_eV": 1.08, "spread_%_of_r²SCAN's": 17.9, "moments_in_r²SCAN_μB": {"free SiCl": 1, "the slab that is left": 1.0}}, "trials_in_r²SCAN": [{"kick_eV": 8.306, "outcome": "the Si turned back, while still moving fast sideways", "after_fs": 287, "steps_calculated": 133, "highest_rise_of_the_group's_centre_Å": 4.14, "gained_by_changes_of_spin_state_eV": 0.04, "drift_of_the_total_energy_%_of_the_kick": 1.8}, {"kick_eV": 8.763, "outcome": "SiCl leaves", "after_fs": 182, "steps_calculated": 86, "highest_rise_of_the_group's_centre_Å": 4.53, "kinetic_energy_along_the_normal_eV": 0.67, "binding_that_remains_eV": 0.22, "spare_eV": 0.42, "gained_by_changes_of_spin_state_eV": 0.02, "drift_of_the_total_energy_%_of_the_kick": 0.7}], "the_slowest_flight_that_left": {"about": "In r²SCAN, after the kick of 8.763 eV. The rise, the kinetic energy and the pull are along the normal, for the centre of mass of the kicked atoms with any ligands that hung on them, less any that have broken away. Their moment is that within the PAW spheres, which hold only part of it.", "columns": ["fs", "rise_Å", "kinetic_energy_eV", "the_cell's_potential_energy_eV", "pull_back_eV_per_Å", "moment_μB"], "rows": [[10.02, 0.51, 7.83, 0.9, 3.3, 0.0], [20.92, 1.0, 5.86, 2.57, 4.31, 0.0], [35.04, 1.54, 3.81, 4.36, 2.69, 0.0], [50.44, 2.02, 2.76, 5.36, 1.79, 0.01], [70.24, 2.54, 1.94, 6.02, 1.43, 0.0], [92.24, 3.03, 1.36, 5.94, 0.92, 0.0], [118.64, 3.53, 1.02, 6.25, 0.55, 0.21], [147.24, 4.0, 0.8, 6.91, 0.34, 0.28], [182.44, 4.53, 0.67, 6.66, 0.19, 0.27]], "hardest_pull_eV_per_Å": 4.32, "at_a_rise_of_Å": 1.08, "as_SiCl_comes_clear": {"angle_from_the_normal_deg": 34, "kinetic_energy_of_its_sideways_motion_eV": 0.3, "kinetic_energy_of_its_rotation_and_vibration_eV": 0.45, "kinetic_energy_of_the_slab_eV": 0.73, "largest_move_of_an_atom_of_the_slab_Å": 1.48}}, "tests_of_the_method": {"The frozen removal energy in r²SCAN on a Γ-centred 3×3 mesh": {"eV": 6.04, "difference_eV": 0.0, "difference_%": 0.0}}, "structure": {"about": "In Å, with atoms counted from 0.", "cell": [[11.067, 0.0, 0.0], [0.0, 11.067, 0.0], [0.0, 0.0, 25.0]], "symbols": ["Si", "Si", "Ge", "Si", "Ge", "Si", "Ge", "Ge", "Ge", "Si", "Ge", "Si", "Si", "Si", "Ge", "Ge", "H", "H", "H", "H", "H", "H", "H", "H", "H", "H", "H", "H", "H", "H", "H", "H", "Si", "Ge", "Ge", "Si", "Ge", "Si", "Si", "Ge", "Si", "Ge", "Si", "Ge", "Si", "Ge", "Ge", "Si", "Ge", "Si", "Si", "Ge", "Si", "Ge", "Ge", "Si", "Ge", "Si", "Si", "Ge", "Ge", "Ge", "Si", "Si", "Si", "Ge", "Si", "Ge", "Si", "Ge", "Si", "Ge", "H", "H", "H", "H", "H", "H", "H", "H", "H", "Cl"], "positions": [[8.3, 5.533, 2.959], [0.0, 8.3, 2.959], [8.3, 0.0, 2.959], [0.0, 2.767, 2.959], [2.767, 5.533, 2.959], [5.533, 8.3, 2.959], [2.767, 0.0, 2.959], [5.533, 2.767, 2.959], [9.683, 4.15, 4.343], [1.383, 6.917, 4.343], [9.683, 9.683, 4.343], [1.383, 1.383, 4.343], [4.15, 4.15, 4.343], [6.917, 6.917, 4.343], [4.15, 9.683, 4.343], [6.917, 1.383, 4.343], [7.483, 4.721, 2.046], [9.133, 6.326, 2.044], [0.831, 9.102, 2.049], [10.237, 7.505, 2.044], [7.467, 10.225, 2.018], [9.121, 0.841, 2.006], [10.257, 1.954, 2.036], [0.807, 3.582, 2.037], [3.584, 6.371, 2.0], [1.93, 4.685, 2.029], [6.342, 9.119, 2.042], [4.724, 7.488, 2.036], [1.928, 10.234, 2.017], [3.598, 0.842, 2.015], [6.372, 3.599, 2.017], [4.704, 1.916, 2.021], [0.049, 5.528, 5.706], [2.756, 8.276, 5.75], [11.066, 0.046, 5.767], [2.729, 2.79, 5.673], [5.533, 5.533, 5.726], [8.28, 8.291, 5.688], [5.533, 11.051, 5.723], [8.333, 2.741, 5.789], [1.367, 4.123, 7.098], [4.159, 6.912, 7.234], [1.401, 9.706, 7.07], [4.09, 1.361, 7.037], [6.937, 4.165, 7.069], [9.698, 6.926, 7.041], [6.914, 9.662, 7.132], [9.718, 1.405, 7.236], [2.709, 5.463, 8.6], [5.57, 8.313, 8.615], [2.724, 11.023, 8.441], [5.525, 2.778, 8.378], [8.282, 5.55, 8.373], [11.098, 8.372, 8.45], [8.315, 11.05, 8.609], [0.045, 2.795, 8.56], [4.218, 4.081, 9.966], [6.991, 6.844, 9.855], [4.121, 9.733, 9.853], [6.833, 1.44, 9.938], [9.635, 4.244, 9.867], [1.317, 6.954, 9.962], [9.736, 9.644, 9.938], [1.418, 1.331, 9.849], [6.068, 5.081, 11.126], [8.79, 7.791, 11.148], [4.993, 0.454, 11.11], [7.778, 3.325, 11.177], [10.524, 6.056, 11.167], [2.907, 8.245, 11.277], [-0.081, 11.179, 11.197], [3.247, 2.183, 11.17], [5.735, 5.488, 12.52], [8.357, 8.151, 12.585], [8.182, 2.979, 12.627], [3.932, 7.247, 11.856], [0.635, 10.537, 12.33], [2.855, 2.503, 12.627], [2.237, 8.964, 12.457], [10.855, 5.651, 12.563], [-1.039, 12.166, 11.776], [5.509, -0.133, 13.039]], "held_atoms": [0, 1, 2, 3, 4, 5, 6, 7, 8, 9, 10, 11, 12, 13, 14, 15, 16, 17, 18, 19, 20, 21, 22, 23, 24, 25, 26, 27, 28, 29, 30, 31], "kicked_atoms": [66, 81], "direction_of_the_kick": [0, 0, 1], "moves_of_over_0.2_Å_by_the_end_of_the_trial_at_8.763_eV": {"Si 50": [0.08, 0.12, 0.21], "Ge 51": [-0.03, -0.14, 0.23], "Ge 56": [-0.06, -0.2, 0.28], "Si 58": [0.27, 0.1, -0.06], "Ge 59": [-0.25, -0.43, 0.2], "Ge 61": [0.16, 0.09, 0.07], "Si 63": [0.06, 0.08, 0.37], "Si 66": [0.05, 0.18, 4.67], "Ge 69": [0.28, 0.23, 0.04], "Ge 71": [-0.28, 0.36, 0.74], "H 75": [0.21, 0.21, 0.11], "H 76": [-0.01, -0.21, 0.07], "H 77": [-0.86, 1.19, -0.24], "H 78": [0.22, 0.21, 0.02], "H 80": [-0.02, -0.19, 0.26], "Cl 81": [-1.3, 1.19, 4.41]}}, "run_times": ["r²SCAN relaxation in VASP (82 atoms): 365 s on 32 vCPUs (AMD EPYC).", "single point in VASP (r²SCAN), 5 runs (80 to 82 atoms): 105 to 593 s each on 32 vCPUs (AMD EPYC, Intel Xeon).", "single points of a free atom or molecule in VASP, in several spin states (r²SCAN), 2 runs (2 atoms): 48 to 66 s each on 16 vCPUs (AMD EPYC).", "a leg of a r²SCAN trajectory in VASP, 5 runs (82 atoms): 3,741 to 5,785 s each on 32 vCPUs (AMD EPYC, Intel Xeon).", "single points in VASP (r²SCAN, r²SCAN+rVV10, PBEsol, RPBE), 2 runs (80 to 82 atoms): 106 to 455 s each on 32 vCPUs (AMD EPYC, Intel Xeon).", "single points of a free atom or molecule in VASP, in several spin states (r²SCAN, r²SCAN+rVV10, PBEsol, RPBE) (2 atoms): 46 s on 16 vCPUs (AMD EPYC).", "r²SCAN single point in VASP, with Bader's charges by critic2 (82 atoms): 233 s on 32 vCPUs (AMD EPYC).", "single points in VASP (r²SCAN, HSE06), 2 runs (80 to 82 atoms): 779 to 1,619 s each on 32 vCPUs (AMD EPYC).", "single points of a free atom or molecule in VASP, in several spin states (r²SCAN, HSE06) (2 atoms): 51 s on 16 vCPUs (Intel Xeon)."]}